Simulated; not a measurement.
{"layers_of": "cod", "formula": "C8H12", "series": "Only the coverage changes.", "abbreviations": {"cod": "1,5-cyclooctadiene, C8H12"}, "face": "Rh(111)", "about": "Part of a network of reactions for the thermal atomic layer deposition of Rh on itself. The slab was cut from the crystal at rev-vdW-DF2's lattice (a = 3.811 Å), and is 6.6 Å thick, with its lowest 50% of atoms held. In rev-vdW-DF2's tests of this slab with Cl, CO and an adatom, a finer k-mesh than the energies' moved an energy of adsorption by up to 0.01 eV (0.6%), a wider cell (where the site was the same) by 0.04 eV (2.1%), and more held layers by 0.06 eV (3.0%), where the percentages are of those energies' mean size. The clean slab has no moment in rev-vdW-DF2, but r²SCAN+rVV10 has a magnetic state that is 3 meV an atom lower, which isn't used.", "method": "Plane-wave PAW DFT in our DFT code. rev-vdW-DF2 made the structures and vibrations, from starts that learned potentials proposed, and r²SCAN+rVV10, optB88-vdW and RPBE are single points on those structures. optB88-vdW is close kin to rev-vdW-DF2, so their agreement shows little. RPBE has no dispersion, so it binds large fragments too weakly, to the slab and to each other. A star marks what is adsorbed. Energies are electronic, with no zero-point energy unless they say so. PET-MAD ran with D3 dispersion. The slab is Rh64, with its lowest 32 atoms held, in a cell of 1.01 nm² by 27.5 Å, with a dipole correction. Its k-mesh is 2×2 shifted for structures and 3×3 shifted for energies, which are extrapolated from a Gaussian smearing of 0.2 eV. Each energy had a search for lower electronic states. rev-vdW-DF2's also tested for a magnet, and the other methods have spin only where it found one. Each layer is the lowest that was found with every copy whole and touching the slab, and with no atom of the slab over about 1.8 Å from its site. It has to repeat with the cell, so an order that doesn't fit is missed. Copies may not come within bonding distance, of about 1.25 single bonds, except by metal, Si or B atoms, or as bare P. Nothing here tests a layer against breaking up, or against a compound of the film. The cell holds only a few copies, and some counts can't pack evenly in it. So where the binding jumps, and by how much, depends on the cell as well as on the ligand. ", "known_errors": ["Against 9 binding energies of H, O and small molecules on Ru, Rh and Ir, derived from measurements, the mean absolute error was 0.33 eV (29% of the mean size) in rev-vdW-DF2, 0.49 (43%) in r²SCAN+rVV10, 0.33 (29%) in optB88-vdW and 0.29 (25%) in RPBE. In rev-vdW-DF2, all of them were too strong. RPBE's error is mostly that of NH₃ and two alkanes, which it binds too weakly or not at all. In rev-vdW-DF2, 7 differences between them of over 0.2 eV (0.61 on average) were 25% off, and 100% had the right sign. So rev-vdW-DF2 missed our pass mark (0.2 eV and 25%, with differences under 50% off and 85% right in sign). Trends between faces are barely tested. No measured case had a halogen, a precursor or a large ligand, or was on Mo or a compound.", "Against the 7 densest layers seen in vacuum on Ru and Rh, the mean absolute error was 0.10 of a layer (17% of the mean size) in rev-vdW-DF2, 0.14 (23%) in r²SCAN+rVV10, 0.10 (17%) in optB88-vdW and 0.08 (14%) in RPBE. Ours end where one more molecule binds by under 30 kT, partly at assumed temperatures, and Cl's and Br's were 56% and 31% too dense in rev-vdW-DF2, though slow sticking may limit the measured ones. Against 2 measured falls of binding with coverage on Ru, the mean absolute error was 0.18 eV (41% of the mean size) in rev-vdW-DF2, 0.15 (34%) in r²SCAN+rVV10, 0.18 (40%) in optB88-vdW and 0.07 (16%) in RPBE. So rev-vdW-DF2 met our pass mark (20% in the layers, and 0.2 eV and 50% in the falls). No measured case was of a large ligand, or on Mo or a compound.", "For 42 random fragments and faces, a search twice as long from another seed differed by 0.010 eV a copy on average over 216 counts (4% of their mean change with coverage), and 0.24 at worst, where no atom of the slab had moved by over 0.8 Å. Where one had, it was 0.037 eV a copy on average over 69 counts (11% of their mean change with coverage), and 0.23 at worst.", "In 54 random cases with no spin in the narrower cells, VASP's r²SCAN+rVV10 gave the changes in a copy's mean energy with coverage within 0.011 eV of this program's on average (2.4% of their mean size), and 0.05 eV at worst."], "search": "At each count the learned potential PET-MAD began 48 to 96 relaxations, of ordered and random arrangements and of changes to the lowest. Another learned potential also ranked the lowest, with short anneals. DFT relaxed up to 5 of each count, and a lower one may exist.", "reaction": "cod(g) → cod*", "how_to_read": "A further copy's energy is the mean for those added since the row before. Structures have z from the clean slab's highest atom, and leave out H. Distances between copies leave out H.", "clean_face_in_rev-vdW-DF2": {"sides_Å": [[10.78, 0.0], [-5.39, 9.34]], "repeats_of_its_smallest_cell": 16, "work_function_eV": 5.43, "highest_atoms_Å": "Rh -0.01 0.00 -2.17; Rh -1.35 2.34 -2.17; Rh -2.70 4.67 -2.17; Rh -4.05 7.00 -2.17; Rh 2.69 0.00 -2.17; Rh 1.34 2.34 -2.17; Rh -0.01 4.67 -2.17; Rh -1.35 7.01 -2.17; Rh 5.38 0.00 -2.17; Rh 4.04 2.34 -2.17; Rh 2.69 4.67 -2.17; Rh 1.34 7.01 -2.17; Rh 8.08 0.00 -2.17; Rh 6.73 2.34 -2.17; Rh 5.38 4.67 -2.17; Rh 4.04 7.01 -2.17; Rh -0.01 1.56 0.00; Rh -1.35 3.89 0.00; Rh -2.70 6.23 0.00; Rh -4.05 8.56 0.00; Rh 2.69 1.56 0.00; Rh 1.34 3.89 0.00; Rh -0.01 6.23 0.00; Rh -1.36 8.56 0.00; Rh 5.38 1.56 0.00; Rh 4.04 3.89 0.00; Rh 2.69 6.23 0.00; Rh 1.34 8.56 0.00; Rh 8.08 1.56 0.00; Rh 6.73 3.89 0.00; Rh 5.38 6.23 0.00; Rh 4.03 8.56 0.00"}, "layers": [{"copies": 1, "per_nm²": 1.0, "each_further_copy_eV": {"rev-vdW-DF2": -2.06, "r²SCAN+rVV10": -2.57, "optB88-vdW": -1.95, "RPBE": 0.05, "range": "2.62 eV, 158% of their mean size (0.62 eV without RPBE)", "signs": "differ, but only by RPBE's"}, "in_rev-vdW-DF2": {"copies_by_their_bonds": {"C to 1 Rh (×4); H to 1 Rh": 1}, "bonds_to_the_slab_Å": {"C–Rh": "2.17", "H–Rh": "2.01"}, "mean_bader_charge_e": -0.07, "work_function_eV": 4.0, "largest_move_of_a_slab_atom_Å": 0.27, "structure_Å": "C 6.39 5.85 2.15; C 5.31 6.75 2.35; C 4.10 6.50 3.24; C 2.92 5.66 2.74; C 3.09 4.27 2.19; C 4.17 3.36 2.37; C 5.40 3.62 3.23; C 6.56 4.46 2.70"}}, {"copies": 2, "per_nm²": 2.0, "each_further_copy_eV": {"rev-vdW-DF2": -1.4, "r²SCAN+rVV10": -1.69, "optB88-vdW": -1.51, "RPBE": 0.41, "range": "2.10 eV, 168% of their mean size (0.29 eV without RPBE)", "signs": "differ, but only by RPBE's"}, "mean_of_all_copies_eV": {"rev-vdW-DF2": -1.73, "r²SCAN+rVV10": -2.13, "optB88-vdW": -1.73, "RPBE": 0.23}, "in_rev-vdW-DF2": {"copies_by_their_bonds": {"C to 1 Rh (×4); H to 1 Rh": 1, "C to 1 Rh (×2)": 1}, "bonds_to_the_slab_Å": {"C–Rh": "2.12 to 2.17", "H–Rh": "2.00"}, "to_the_nearest_other_copy_Å": "3.62", "mean_bader_charge_e": -0.15, "work_function_eV": 3.94, "largest_move_of_a_slab_atom_Å": 0.27, "structure_Å": "C 3.07 -0.37 2.17; C 4.14 -1.28 2.38; C 5.34 -1.01 3.26; C 6.52 -0.21 2.73; C 6.38 1.18 2.17; C 5.30 2.09 2.37; C 4.10 1.83 3.26; C 2.91 1.02 2.74; C 4.74 5.99 2.17; C 3.28 6.25 2.15; C 2.38 5.30 2.94; C 2.75 5.23 4.45; C 2.93 6.58 5.07; C 4.10 7.24 5.09; C 5.40 6.71 4.56; C 5.61 6.90 3.03"}}, {"copies": 3, "per_nm²": 3.0, "each_further_copy_eV": {"rev-vdW-DF2": -1.41, "r²SCAN+rVV10": -1.69, "optB88-vdW": -1.57, "RPBE": 0.87, "range": "2.56 eV, 185% of their mean size (0.28 eV without RPBE)", "signs": "differ, but only by RPBE's"}, "mean_of_all_copies_eV": {"rev-vdW-DF2": -1.62, "r²SCAN+rVV10": -1.99, "optB88-vdW": -1.68, "RPBE": 0.45}, "in_rev-vdW-DF2": {"copies_by_their_bonds": {"C to 1 Rh (×2)": 2, "C to 1 Rh (×4); H to 1 Rh": 1}, "bonds_to_the_slab_Å": {"C–Rh": "2.13 to 2.18", "H–Rh": "2.01"}, "to_the_nearest_other_copy_Å": "3.48 to 3.55", "mean_bader_charge_e": -0.19, "work_function_eV": 3.94, "largest_move_of_a_slab_atom_Å": 0.29, "structure_Å": "C 6.66 5.09 2.12; C 6.28 3.75 2.39; C 7.02 2.83 3.33; C 8.25 2.09 2.80; C 9.43 2.82 2.20; C 9.83 4.17 2.40; C 9.09 5.18 3.25; C 7.83 5.85 2.70; C 2.10 1.27 2.15; C 1.63 -0.14 2.17; C 0.34 -0.45 2.94; C 0.34 0.11 4.39; C 1.55 -0.33 5.16; C 2.70 0.36 5.21; C 2.94 1.70 4.56; C 3.28 1.63 3.05; C 1.84 8.01 2.15; C 1.98 6.54 2.10; C 3.01 5.84 2.99; C 2.98 6.26 4.48; C 1.63 6.18 5.10; C 0.74 7.19 5.12; C 0.97 8.55 4.52; C 0.72 8.60 2.99"}}, {"copies": 4, "per_nm²": 4.0, "each_further_copy_eV": {"rev-vdW-DF2": 0.66, "r²SCAN+rVV10": 0.45, "optB88-vdW": 0.36, "RPBE": 3.53, "range": "3.17 eV, 254% of their mean size (0.30 eV without RPBE)", "signs": "agree"}, "mean_of_all_copies_eV": {"rev-vdW-DF2": -1.05, "r²SCAN+rVV10": -1.38, "optB88-vdW": -1.17, "RPBE": 1.22}, "in_rev-vdW-DF2": {"copies_by_their_bonds": {"C to 1 Rh (×2)": 4}, "bonds_to_the_slab_Å": {"C–Rh": "2.13"}, "to_the_nearest_other_copy_Å": "3.09", "mean_bader_charge_e": -0.17, "work_function_eV": 4.31, "largest_move_of_a_slab_atom_Å": 0.13, "structure_Å": "C 3.56 4.37 2.16; C 2.86 5.68 2.18; C 1.53 5.69 2.88; C 1.56 5.15 4.33; C 2.58 5.66 5.29; C 3.83 5.18 5.38; C 4.40 4.05 4.57; C 4.76 4.27 3.07; C -3.18 6.71 2.16; C -3.87 8.01 2.18; C -5.21 8.03 2.88; C -5.18 7.48 4.33; C -4.16 8.00 5.29; C -2.91 7.52 5.38; C -2.34 6.39 4.57; C -1.97 6.61 3.07; C -0.48 2.04 2.16; C -1.18 3.35 2.18; C -2.51 3.36 2.88; C -2.49 2.81 4.33; C -1.46 3.33 5.29; C -0.22 2.85 5.38; C 0.36 1.72 4.57; C 0.72 1.94 3.07; C 6.26 -0.30 2.16; C 5.56 1.01 2.18; C 4.23 1.03 2.88; C 4.25 0.48 4.33; C 5.28 1.00 5.29; C 6.52 0.51 5.38; C 7.10 -0.62 4.57; C 7.46 -0.40 3.07"}}, {"copies": 5, "per_nm²": 5.0, "each_further_copy_eV": {"rev-vdW-DF2": 10.04, "r²SCAN+rVV10": 9.72, "optB88-vdW": 10.32, "RPBE": 14.57, "range": "4.85 eV, 43% of their mean size (0.60 eV without RPBE)", "signs": "agree"}, "mean_of_all_copies_eV": {"rev-vdW-DF2": 1.17, "r²SCAN+rVV10": 0.84, "optB88-vdW": 1.13, "RPBE": 3.89}, "in_rev-vdW-DF2": {"copies_by_their_bonds": {"C to 1 Rh (×2)": 3, "C to 1 Rh; C to 2 Rh; H to 1 Rh": 1, "C to 1 Rh (×2); H to 1 Rh": 1}, "bonds_to_the_slab_Å": {"C–Rh": "2.06 to 2.36", "H–Rh": "1.75 to 1.92"}, "to_the_nearest_other_copy_Å": "2.79 to 2.86", "mean_bader_charge_e": -0.18, "work_function_eV": 3.98, "largest_move_of_a_slab_atom_Å": 0.67, "structure_Å": "C 3.94 3.16 2.16; C 4.04 1.72 1.88; C 3.85 0.87 3.16; C 5.03 0.91 4.16; C 4.79 1.30 5.58; C 4.39 2.54 5.87; C 3.85 3.44 4.83; C 4.53 3.72 3.44; C 0.34 1.39 2.04; C 0.80 2.70 2.47; C -0.19 3.23 3.46; C -0.22 2.46 4.81; C 1.04 1.96 5.43; C 1.63 0.83 5.05; C 1.14 -0.09 3.98; C 1.12 0.21 2.46; C 5.93 6.08 2.19; C 7.36 6.34 2.42; C 7.88 5.36 3.48; C 7.69 5.44 5.07; C 7.24 6.66 5.81; C 5.98 7.08 5.65; C 5.09 6.35 4.70; C 4.98 6.72 3.17; C -0.04 6.02 2.13; C 1.30 5.46 2.28; C 1.88 5.15 3.69; C 1.24 5.27 5.11; C 1.28 6.60 5.75; C 0.35 7.50 5.43; C -0.74 7.20 4.45; C -0.54 7.23 2.90; C 7.89 1.10 1.96; C 7.04 -0.08 2.08; C 7.69 -1.07 3.02; C 8.48 -0.53 4.21; C 7.93 0.20 5.39; C 7.64 1.49 5.40; C 7.60 2.49 4.30; C 7.54 2.33 2.74"}}], "denser_layers": "The search stopped once further copies bound over 3.5 eV more weakly than a lone one on PET-MAD. Beyond 3 in the cell further copies are unbound against cod(g) in every method, so those rows are forced packings. A real layer may saturate well before that.", "lower_structures": ["In rev-vdW-DF2, with 5 in the cell, a start in which a copy broke up ended 1.41 eV a cell lower, so that layer is at best metastable."], "whether_the_methods_agree_on_further_copies": {"margin_eV": 0.05, "on_each_member's_sign": {"agree": 2, "disagree": 3}, "on_each_pair's_order": {"agree": 9, "disagree": 1}}, "run_times": ["a search for a fragment's layers with the learned potential PET-MAD (164 atoms): 2,362 s on 16 vCPUs (AMD EPYC).", "anneals by molecular dynamics, and relaxations with a learned potential, and not DFT, 5 runs (84 to 164 atoms): 86 to 97 s each on one shared H100.", "relaxations with a learned potential, and not DFT, 5 runs (84 to 164 atoms): 2 s each on one shared H100.", "rev-vdW-DF2 relaxation of a slab in our DFT code, 22 runs (64 to 164 atoms): 27 to 485 s each on 16 vCPUs (AMD EPYC, Intel Xeon).", "rev-vdW-DF2 single point on a slab in our DFT code, with a search for lower electronic states, 7 runs (64 to 164 atoms): 22 to 940 s each on 16 vCPUs (AMD EPYC, Intel Xeon).", "r²SCAN+rVV10 single point on a slab in our DFT code, with a search for lower electronic states, 6 runs (64 to 164 atoms): 122 to 300 s each on 16 vCPUs (AMD EPYC).", "optB88-vdW single point on a slab in our DFT code, with a search for lower electronic states, 6 runs (64 to 164 atoms): 34 to 112 s each on 16 vCPUs (AMD EPYC).", "RPBE single point on a slab in our DFT code, with a search for lower electronic states, 6 runs (64 to 164 atoms): 29 to 100 s each on 16 vCPUs (AMD EPYC)."]}